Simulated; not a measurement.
{"material": "amorphous Al₇₆Hf₁₃Zr₁₁ oxynitride with 37% N", "nominal_atomic_percent": {"Al": 32.11, "Hf": 5.49, "N": 21.37, "O": 36.39, "Zr": 4.65}, "how_its_cells_were_made": "The learned potential PET-MAD-S 1.6 cooled 6 melts of about 102 atoms (starting temperature 3400 to 3800 K) at 76 to 83 K/ps, with its pressure corrected to DFT's, to 45% of their starting temperature, and then to 300 K in a few ps. VASP, in r²SCAN+rVV10 without spin, then relaxed each glass's atoms and volume at 0 K. Springs kept the hot anions from pairing. So fast a quench leaves more disorder than a real glass has, and the composition may really crystallise or unmix.", "cell": "Number 1 of 6. One cell's values scatter about the glass's.", "atoms_in_the_cell": {"Al": 31, "Hf": 5, "N": 21, "O": 35, "Zr": 5}, "structure": {"method": "A learned potential's quench, last relaxed in r²SCAN+rVV10 by our DFT code.", "cubic_cell_side_angstrom": 10.347, "positions_angstrom": {"Al": [[1.37, 6.66, 1.97], [3.63, 6.91, 6.3], [3.43, 6.09, 3.5], [0.45, 3.1, 10.1], [9.64, 0.32, 0.28], [6.27, 7.43, 4.87], [8.23, 1.71, 2.76], [5.81, 4.44, 9.78], [6.56, 6.61, 7.6], [3.65, 3.28, 8.26], [5.11, 1.58, 6.52], [7.41, 4.57, 4.1], [9.28, 1.46, 7.9], [7.81, 3.5, 0.97], [3.83, 8.65, 2.32], [2.18, 8.69, 7.67], [9.8, 8.81, 8.28], [3.63, 0.38, 9.96], [1.58, 1.51, 7.84], [6.85, 0.13, 4.11], [7.04, 3.65, 7.24], [1.41, 8.78, 0.38], [3.04, 10.04, 5.03], [2.38, 5.78, 9.37], [5.01, 8.66, 9.78], [7.86, 8.01, 9.86], [4.8, 4.69, 5.7], [5.29, 2.37, 3.72], [9.4, 7.21, 5.94], [9.3, 2.66, 5.17], [5.76, 1.39, 0.88]], "Hf": [[9.22, 5.15, 8.7], [6.14, 6.54, 2.06], [2.35, 0.93, 2.35], [10.25, 10.12, 5.47], [8.96, 8.15, 2.59]], "N": [[6.38, 8.03, 8.77], [0.22, 1.45, 9.25], [10.31, 9.29, 1.43], [8.91, 10.13, 7.19], [2.53, 6.65, 7.75], [1.5, 0.57, 4.26], [0.42, 3.69, 4.55], [6.39, 1.44, 2.58], [2.8, 9.76, 1.01], [7.37, 6.38, 3.76], [3.1, 5.41, 5.21], [8.35, 3.6, 2.81], [5.15, 3.38, 7.05], [1.3, 2.79, 1.42], [2.22, 3.18, 7.02], [5.39, 6.4, 6.22], [7.01, 5.08, 8.45], [3.88, 4.48, 9.72], [0.92, 4.62, 8.96], [3.47, 2.59, 3.36], [8.74, 1.0, 4.38]], "O": [[5.7, 4.04, 4.29], [7.73, 7.41, 1.09], [3.14, 1.62, 8.8], [2.49, 7.57, 2.92], [6.0, 1.44, 5.05], [4.87, 7.87, 1.02], [10.3, 1.86, 6.45], [7.93, 3.78, 5.64], [8.63, 9.57, 9.62], [10.08, 6.28, 2.38], [3.6, 9.19, 8.82], [1.54, 10.31, 6.96], [9.65, 8.3, 4.53], [4.44, 5.27, 2.25], [0.26, 8.19, 6.78], [4.86, 7.41, 3.61], [9.29, 4.09, 0.18], [3.58, 1.12, 5.9], [9.15, 7.15, 8.96], [8.42, 2.95, 8.07], [1.0, 8.96, 9.07], [9.8, 5.61, 6.69], [1.84, 6.96, 0.32], [7.39, 9.23, 2.96], [3.86, 10.01, 3.44], [2.02, 5.12, 2.51], [8.72, 1.59, 1.08], [6.31, 9.2, 5.33], [6.43, 2.78, 10.31], [6.68, 4.98, 0.89], [5.99, 0.73, 7.72], [7.77, 7.43, 6.51], [3.13, 8.56, 5.99], [5.39, 10.32, 10.29], [3.97, 1.8, 0.92]], "Zr": [[0.07, 4.17, 2.63], [3.28, 3.73, 1.49], [6.97, 9.51, 7.25], [1.44, 5.05, 6.72], [2.14, 2.51, 4.98]]}}, "density": {"method": "The volume that VASP's r²SCAN+rVV10 gave after the learned potential's quench.", "known_error": "It was 4% from the measured density (root mean square) in 45 oxide glasses and dense films.", "g_per_cm3": 4.56}, "thermal_conductivity": {"method": "Calculated by the harmonic theory of Allen and Feldman, in r²SCAN+rVV10 without spin, by our plane-wave PAW DFT code. That relaxed the cell's atoms again at its volume, to 0.003 eV/Å, and found its force constants by perturbation theory, at 500 eV and Γ. They were interpolated to 4×4×4 wavevectors, with the long-ranged forces of the Born charges. A mode's diffusivity sums its couplings to the others by the heat flux, and we gave that sum's delta function a Gaussian's standard deviation of 1.5 meV, which is four spacings of the lower half of the modes. The modes have Bose–Einstein statistics, and the structure is frozen at every temperature. Anharmonicity, the long free paths of sound waves, any electrons' heat and a film's interfaces are left out.", "known_error": "It usually reads low, and it failed its check on films. For about 55 bulk oxide glasses at room temperature, it gave a median 0.8 of the measured value, and 0.65 to 1.1 for eight in ten. About a quarter of those were measured as diffusivities, which we multiplied by our own heat capacities. For 19 oxide and nitride films the median was 0.8 too, but that range was 0.5 to 1.6, and it predicted the changes between one laboratory's films no better than assuming none. In–Zn and In–Ga–Zn oxides read 0.45 to 0.75, and no oxide of Hf or Zr could be checked. Other temperatures are nearly unchecked, and the cold values can be much lower still, as Si₃N₄'s was at 100 K.", "at_300_k_w_per_m_k": 1.09, "along_x_y_and_z_at_300_k_w_per_m_k": [1.04, 1.11, 1.11], "by_temperature_w_per_m_k": {"100 K": 0.41, "150 K": 0.648, "200 K": 0.838, "250 K": 0.981, "300 K": 1.09, "400 K": 1.23, "500 K": 1.31, "600 K": 1.36}}, "dielectric_response": {"method": "Perturbation theory in r²SCAN+rVV10 by our DFT code, on a shifted 2×2×2 mesh, with the ions' part from the harmonic modes at Γ. One soft mode can dominate that part in a cell.", "known_error": "These weren't themselves checked against measurements. In 356 oxide cells both constants were a median 2% above those of a method in VASP, whose static constant erred by about 25% against measured oxides. That one was 1.6 to 1.8 times too high for five of nine films with much La or Zr, and only 0.4 to 0.6 of the four highest measured constants, those of Nb₂O₅, SrTa₂O₆, LaLuO₃ and a bismuth borate.", "electronic_dielectric_constant": 4.09, "static_dielectric_constant": 12.6, "mean_born_charges_e": {"Al": 2.78, "Hf": 4.68, "N": -2.61, "O": -2.18, "Zr": 4.35}}, "run_times": ["r²SCAN+rVV10 relaxation, perturbation theory with a field and Allen–Feldman sums in our DFT code (97 atoms): 478 s on 16 vCPUs (AMD EPYC)."]}